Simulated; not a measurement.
{"formula": "La2PdZn4Si3", "space_group": "P-4m2", "property": "optical response and colour of a metal", "method": {"name": "r²SCAN", "program": "dft", "known_error": "In our tests on 21 metals, its reflectance near 633 nm missed the measured one by 4 percentage points in the median, but by 19 to 28 in copper, TiN and AuAl₂, and in an earlier test by 38 in VN."}, "notes": ["The spectrum is that of independent particles, without local fields or spin–orbit coupling. The free electrons' damping isn't calculated, but taken as 0.1 eV. The transitions between bands are smeared by 0.1 eV, and their lifetimes, which would smooth peaks and dips, are left out.", "A reflectance is a flat surface's at normal incidence, and the colour is that of its mirror reflection in daylight. They and ε are means over polarisations. The film is free-standing and has that mean ε, and the sunlight is AM1.5G. The sphere is far smaller than the wavelength, and a value for a range is a mean over photon energy.", "r²SCAN misplaces the f levels of La, so the transitions from or to them are unreliable.", "The lowest plasmon is taken as the first energy at which ε₁ rises through zero with an ε₂ under 2, or under 5 if that zero is sharp. The strongest peak of energy loss can lie far higher. Over 8 eV ε₁ often grazes zero, so the plasmon can be many eV wide, and another zero could have counted. Its energy hasn't been tested against measurement."], "values": {"unscreened_plasma_energy_of_free_electrons_eV": 3.4, "least_unscreened_plasma_energy_over_polarisations_eV": 2.15, "polarisation_of_plasmon_and_onset": "across c", "lowest_plasmon_eV": 13.99, "interband_onset_eV": null, "reflectance_percent": {"450 nm": 53, "550 nm": 55, "633 nm": 53, "650 nm": 53}, "permittivity_at_633_nm": {"ε1": 5.9, "ε2": 23}, "interband_ε2": {"0.5 eV": 31, "0.75 eV": 26, "1 eV": 30, "1.25 eV": 24, "1.5 eV": 25, "2 eV": 23, "3 eV": 16, "5 eV": 8.6}, "colour_CIELAB": {"L*": 79, "a*": -3, "b*": 1, "C*": 3}, "sunlight_absorbed_by_an_opaque_piece_percent": 45, "daylight_through_a_10_nm_film_percent": 19, "width_of_hyperbolic_range_eV": 0.0, "absorption_of_a_small_sphere_in_water_um2_per_um3": {"400 to 700 nm": 13, "700 to 1350 nm": 4.7}, "mean_interband_ε2_from_800_to_2500_nm": 27}, "structure": {"cell": {"a": 4.226, "c": 10.437}, "sites": [["La", "2g", 0, 0.5, 0.2509], ["Pd", "1a", 0, 0, 0], ["Zn", "1c", 0.5, 0.5, 0.5], ["Zn", "1d", 0, 0, 0.5], ["Zn", "2g", 0, 0.5, 0.8696], ["Si", "1b", 0.5, 0.5, 0], ["Si", "2g", 0, 0.5, 0.6353]], "relaxed_in": "r²SCAN", "starting_structure": "a calculated one from the Alexandria database"}, "ground_state": {"method": "r²SCAN", "program": "dft", "energy_above_hull_meV_per_atom": 91, "magnetic_order": "none"}, "notes_on_the_results": {"notes": ["The free electrons' plasma energy is 3.40 eV (3.9 across c and 2.1 along c). The plasmon is given for light polarised across c, where the crystal conducts best. That polarisation's ε₁ first rises through zero at 0.88 eV, but with an ε₂ of 26 that is too damped to count as a plasmon. The lowest zero that is sharp, or has little loss, is the plasmon at 13.99 eV.", "For light polarised across c, the ε₂ of the transitions between bands is already over 1 at 0.3 eV, the lowest energy that is looked at, so no onset is given. A clear window, in which it stays under 1 just above the plasmon, is looked for only where the plasmon lies under 5 eV.", "At 633 nm, depending on the polarisation, it reflects 52% across c and 56% along c, a contrast of 5 points by the unrounded values.", "The absorption of a small sphere of it in water has no strong, clear peak between 0.5 and 5 eV, but rises to 63 μm² per μm³ by 5 eV. The sphere's plasmon needs ε₁ near −3.5 and a small ε₂.", "From 2.85 eV to 4.03 eV, ε₁ is negative for one polarisation and positive for another, and that is the widest of several such stretches. But to count as hyperbolic it has to be larger in size than ε₂ in both, and no such range is 0.05 eV wide. Within that stretch it comes nearest at 3.44 eV, where ε is −3.6 + 15i across c and 1.9 + 12i along c."]}, "run_times": {"this_property": ["r²SCAN single point with independent-particle optics (10 atoms, 300 k-points, 75-point k-mesh for the optics, 135 bands, k·p interpolation between the k-points): 2.0 min on 4 vCPUs (Intel Xeon)."]}}